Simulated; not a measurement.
{"formula": "Ca9Ge3N2", "space_group": "P-3m1", "property": "surface energy and work function", "of": {"face": "(1 0 -1 1)", "terminations": ["Ca6N2, with Ca3Ge3 at 2.40 Å beneath it as cut", "Ca3Ge3, with Ca6N2 at 2.40 Å beneath it as cut"]}, "method": {"name": "r²SCAN on a slab", "program": "dft", "known_error": "In our r²SCAN tests on four faces of Fe and Ni, work functions were 0.25 to 1.0 eV too low, and Fe's mean surface energy matched measurement; other magnets' are untested."}, "notes": ["The slab was started in the crystal's magnetic order, and no other was tried at the face.", "The surface stress is rough: in our test on one face of a metal, it went from 0.8 to 1.9 N/m with the mesh and the thickness.", "The cut breaks 17.3 Ca–Ge (3.38 to 3.45 Å) and 2.9 Ca–N (2.29 to 2.41 Å) bonds per nm², for the two new faces together.", "The slab's two sides differ, so its energy and stress are their means, and any pair of numbers is in the order of the terminations.", "The slab is bare and stoichiometric. A learned potential (PET-OMat) chose its cut and starting positions, from which r²SCAN relaxed it, with its middle held. A reconstruction may have been missed, and no other thickness was tried.", "The remaining notes are on the crystal's structure and ground state.", "r²SCAN can give a metal moments that are too large, or that the real one lacks, and can choose the wrong order."], "caution": "Some of these results are doubtful; see the notes after them.", "structure": {"cell": {"a": 6.795, "c": 8.347}, "sites": [["Ca", "3e", 0.5, 0, 0], ["Ca", "6i", 0.1733, 0.8267, 0.3235], ["Ge", "1a", 0, 0, 0], ["Ge", "2d", "1/3", "2/3", 0.66], ["N", "2d", "1/3", "2/3", 0.168]], "relaxed_in": "r²SCAN", "starting_structure": "a calculated one from the Alexandria database", "slab": {"atoms": 42, "thickness_A": 14.4, "surface_cell": {"a": 6.79, "b": 10.76, "gamma": 71.6}}}, "values": {"mean_surface_energy_J_per_m2": 0.81, "work_function_eV": [2.79, 2.96], "mean_tensile_surface_stress_averaged_over_directions_N_per_m": -0.1, "outer_atoms_move_out_from_slab_middle_A": [{"Ca": -0.14, "N": -0.09}, {"Ca": {"least": -0.05, "greatest": 0.12}, "Ge": -0.39}]}, "ground_state": {"method": "r²SCAN", "program": "dft", "energy_above_hull_meV_per_atom": 1, "magnetic_order": "ferromagnetic"}, "notes_on_the_results": {"notes": ["The final run, on a finer mesh than the relaxation's, leaves forces of up to 0.08 eV/Å, so the moves are rough."]}, "run_times": {"this_property": ["The learned potential PET-OMat, first guess at the structure, which DFT may not use (14 atoms): 7 s on 4 vCPUs (Intel Xeon).", "The learned potential PET-OMat, screening and relaxations of candidate slabs, 4 runs (at most 96 atoms): from 48 s (1 face) to 5.3 min (12 faces) on 16 vCPUs, summing to 8.6 min.", "r²SCAN relaxation in a fixed cell, 4 runs (spin-polarised, cell with vacuum, 5 steps): from 97 s (28 atoms, 36 k-points) to 11 min (42 atoms, 36 k-points) on 16 vCPUs (Intel Xeon), summing to 21 min.", "r²SCAN single point, 8 runs (spin-polarised): from 24 s (14 atoms, 8×8×8 k-mesh) to 8.7 min (28 atoms, 384 k-points) on 16 vCPUs, summing to 36 min.", "Together these used 17 vCPU-hours.", "These runs were for 4 cuts of its faces together."]}}